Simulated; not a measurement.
{"formula": "HfZrPt2", "space_group": "Amm2", "property": "plasma frequency and Fermi velocity", "method": {"name": "r²SCAN", "program": "The DFT code and BoltzTraP2 26.3.1", "known_error": "In our tests on 28 metals, its plasma frequencies missed the measured ones by 13% in the median and were mostly too high, most of all in the magnets Fe and FeSn, at 1.7 and 2.6 times the measured."}, "notes": ["BoltzTraP2 interpolated the bands from 1120 irreducible k-points. The sums over the Fermi surface are at 300 K, without spin–orbit coupling. The plasma frequency is Drude's, unscreened. All electrons are taken to have one mean free path λ, which isn't calculated. Correlations that make electrons heavier are left out."], "structure": {"cell": {"a": 4.278, "b": 3.411, "c": 10.36}, "sites": [["Hf", "2a", 0, 0, 0], ["Zr", "2b", 0.5, 0, 0.2832], ["Pt", "2a", 0, 0, 0.7336], ["Pt", "2b", 0.5, 0, 0.5487]], "relaxed_in": "r²SCAN", "starting_structure": "a calculated one from the Open Quantum Materials Database"}, "values": {"plasma_frequency_eV": 3.85, "rms_fermi_velocity_1e5_m_per_s": 5.35, "resistivity_times_mean_free_path_1e-16_ohm_m2": 18.5, "lowest_plasma_frequency_eV": 3.29, "highest_plasma_frequency_eV": 4.62, "resistivity_times_mean_free_path_along_best_axis_1e-16_ohm_m2": 13.4, "resistivity_times_mean_free_path_along_worst_axis_1e-16_ohm_m2": 23.1}, "ground_state": {"method": "r²SCAN", "program": "dft", "energy_above_hull_meV_per_atom": 1, "magnetic_order": "none"}, "notes_on_the_results": {"notes": ["The plasma frequency is 4.62 eV along b, 3.51 along a and 3.29 along c, with a root mean square of 3.85. On their own k-mesh, these sums have 0.38 states per eV and atom at the Fermi level.", "The resistivity times λ is 13.4 × 10⁻¹⁶ Ω m² along b, 22.7 along a and 23.1 along c, with a harmonic mean of 18.5."]}, "run_times": {"this_property": ["r²SCAN single point with band energies, 4 runs (4 atoms, 576 k-points): from 20 s (bands at 192 k-points) to 32 s (bands at 430 k-points) on 4 vCPUs (AMD EPYC), summing to 1.8 min.", "r²SCAN single point with band energies (4 atoms, 576 k-points, bands at 1,120 k-points): 15 s on 16 vCPUs (AMD EPYC).", "BoltzTraP2, band interpolation and Boltzmann transport, 3 runs (4 atoms, 4 bands): from 6 s (192 irreducible k-points) to 13 s (1,120 irreducible k-points) on 4 vCPUs (AMD EPYC), summing to 26 s.", "Together these used 13 vCPU-minutes."]}}